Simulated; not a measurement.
{"material": "amorphous Ti₅₆Ta₂₅Bi₁₉ oxide", "nominal_atomic_percent": {"Bi": 6.27, "O": 67.0, "Ta": 8.25, "Ti": 18.48}, "how_its_cells_were_made": "The learned potential PET-MAD-S 1.6 cooled 6 melts of about 97 atoms (starting temperature 3700 to 4500 K) at 81 to 99 K/ps, with its pressure corrected to DFT's, to 45% of their starting temperature, and then to 300 K in a few ps. VASP, in r²SCAN+rVV10 without spin, then relaxed each glass's atoms and volume at 0 K. Springs kept the hot anions from pairing. So fast a quench leaves more disorder than a real glass has, and the composition may really crystallise or unmix.", "cell": "Number 1 of 5. One cell's values scatter about the glass's.", "atoms_in_the_cell": {"Bi": 6, "O": 65, "Ta": 8, "Ti": 18}, "structure": {"method": "A learned potential's quench, last relaxed in r²SCAN+rVV10 by our DFT code.", "cubic_cell_side_angstrom": 10.831, "positions_angstrom": {"Bi": [[3.91, 1.34, 7.11], [7.23, 4.34, 3.42], [0.34, 1.51, 10.55], [7.54, 7.18, 1.57], [4.47, 8.78, 2.87], [3.61, 9.58, 9.64]], "O": [[5.62, 10.26, 7.62], [3.75, 7.42, 9.05], [8.25, 9.59, 8.37], [7.48, 0.6, 5.71], [1.06, 4.05, 6.09], [9.07, 4.14, 10.14], [0.0, 9.17, 6.67], [7.9, 5.09, 1.46], [9.76, 0.88, 2.39], [0.21, 3.25, 0.81], [2.53, 1.59, 10.62], [5.9, 8.3, 4.71], [7.81, 6.52, 3.71], [3.67, 9.94, 0.89], [5.75, 2.3, 6.66], [5.99, 7.59, 7.11], [8.61, 7.52, 6.26], [5.73, 8.79, 9.73], [5.26, 5.32, 8.26], [6.31, 10.56, 2.89], [3.07, 10.82, 3.29], [9.44, 3.78, 2.93], [1.58, 6.98, 6.64], [8.54, 3.03, 5.31], [2.8, 8.04, 4.11], [7.38, 3.69, 7.82], [3.78, 2.98, 8.62], [1.59, 8.55, 9.69], [2.93, 2.13, 5.32], [2.41, 5.21, 4.06], [5.23, 2.44, 4.07], [1.46, 5.82, 9.87], [0.66, 9.9, 3.93], [8.83, 9.49, 2.47], [2.75, 5.26, 7.88], [9.75, 2.03, 7.45], [7.33, 10.28, 0.27], [2.52, 2.44, 2.84], [4.65, 1.79, 1.27], [0.45, 7.37, 4.41], [3.25, 8.76, 6.65], [3.56, 4.26, 0.07], [3.03, 6.75, 1.69], [6.09, 3.4, 10.36], [0.75, 8.17, 1.77], [7.65, 6.64, 9.09], [8.14, 1.85, 0.58], [1.0, 3.15, 8.91], [7.65, 1.31, 8.78], [4.03, 4.39, 5.77], [0.2, 1.77, 4.59], [5.2, 0.8, 9.67], [10.3, 7.46, 8.82], [4.87, 10.67, 5.2], [7.63, 1.74, 3.27], [5.61, 6.22, 10.76], [10.16, 9.53, 0.2], [6.59, 5.27, 5.67], [5.54, 6.92, 2.3], [9.91, 5.03, 7.77], [9.8, 6.44, 0.23], [0.34, 5.53, 2.18], [4.71, 4.48, 2.64], [1.1, 0.3, 1.43], [1.96, 10.66, 5.9]], "Ta": [[3.04, 0.86, 1.6], [1.48, 6.71, 3.0], [5.04, 9.04, 6.32], [7.91, 0.29, 1.89], [7.92, 2.08, 6.86], [3.66, 3.5, 3.94], [1.48, 8.75, 5.49], [6.79, 10.4, 9.29]], "Ti": [[1.79, 0.85, 4.46], [2.02, 6.97, 8.58], [5.74, 6.89, 9.08], [4.56, 2.43, 10.35], [9.5, 2.21, 3.8], [5.72, 4.27, 6.96], [2.47, 4.24, 9.4], [10.69, 9.89, 2.26], [0.13, 8.04, 10.76], [9.22, 5.87, 9.3], [9.44, 8.47, 7.54], [10.78, 3.54, 7.44], [2.3, 5.3, 6.03], [7.13, 7.0, 5.39], [6.18, 0.88, 4.39], [9.89, 4.58, 1.22], [7.72, 2.85, 9.98], [4.4, 5.67, 1.23]]}}, "density": {"method": "The volume that VASP's r²SCAN+rVV10 gave after the learned potential's quench.", "known_error": "It was 4% from the measured density (root mean square) in 45 oxide glasses and dense films.", "g_per_cm3": 6.01}, "thermal_conductivity": {"method": "Calculated by the harmonic theory of Allen and Feldman, in r²SCAN+rVV10 without spin, by our plane-wave PAW DFT code. That relaxed the cell's atoms again at its volume, to 0.003 eV/Å, and found its force constants by perturbation theory, at 500 eV and Γ. They were interpolated to 4×4×4 wavevectors, with the long-ranged forces of the Born charges. A mode's diffusivity sums its couplings to the others by the heat flux, and we gave that sum's delta function a Gaussian's standard deviation of 1.1 meV, which is four spacings of the lower half of the modes. The modes have Bose–Einstein statistics, and the structure is frozen at every temperature. Anharmonicity, the long free paths of sound waves, any electrons' heat and a film's interfaces are left out.", "known_error": "It usually reads low, and it failed its check on films. For about 55 bulk oxide glasses at room temperature, it gave a median 0.8 of the measured value, and 0.65 to 1.1 for eight in ten. About a quarter of those were measured as diffusivities, which we multiplied by our own heat capacities. For 19 oxide and nitride films the median was 0.8 too, but that range was 0.5 to 1.6, and it predicted the changes between one laboratory's films no better than assuming none. In–Zn and In–Ga–Zn oxides read 0.45 to 0.75, and no oxide of Hf or Zr could be checked. Other temperatures are nearly unchecked, and the cold values can be much lower still, as Si₃N₄'s was at 100 K.", "cautions": ["Some of these results are doubtful; see the notes after them."], "at_300_k_w_per_m_k": 0.841, "along_x_y_and_z_at_300_k_w_per_m_k": [0.879, 0.786, 0.858], "by_temperature_w_per_m_k": {"100 K": 0.389, "150 K": 0.559, "200 K": 0.685, "250 K": 0.775, "300 K": 0.841, "400 K": 0.924, "500 K": 0.972, "600 K": 1.0}, "notes_on_the_results": {"cautions": ["In this cell, some interpolated modes away from Γ are imaginary, and are left out.", "In this cell, halving or doubling the Gaussian changes the value at 100 K by 13%."]}}, "dielectric_response": {"method": "Perturbation theory in r²SCAN+rVV10 by our DFT code, on a shifted 2×2×2 mesh, with the ions' part from the harmonic modes at Γ. One soft mode can dominate that part in a cell.", "known_error": "These weren't themselves checked against measurements. In 356 oxide cells both constants were a median 2% above those of a method in VASP, whose static constant erred by about 25% against measured oxides. That one was 1.6 to 1.8 times too high for five of nine films with much La or Zr, and only 0.4 to 0.6 of the four highest measured constants, those of Nb₂O₅, SrTa₂O₆, LaLuO₃ and a bismuth borate.", "electronic_dielectric_constant": 5.11, "static_dielectric_constant": 30.3, "mean_born_charges_e": {"Bi": 4.42, "O": -2.65, "Ta": 6.62, "Ti": 5.17}}, "notes_on_the_results": {"remarks": ["One melt gave no relaxation. The relaxation stalled."]}, "run_times": ["r²SCAN+rVV10 relaxation, perturbation theory with a field and Allen–Feldman sums in our DFT code (97 atoms): 570 s on 16 vCPUs (AMD EPYC)."]}